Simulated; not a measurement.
{"series": "surface segregation, as the crystal changes (dopant: C; its sublattice: anion sites; face: (0001)-2×2 with metal adatoms; cover: none)", "what_changes": "the crystal", "about": "These values are gathered from the members' own records, and the series may have further members that aren't given here. A pair of members is compared in the methods that have both. The methods disagree on it if two put it in opposite orders, each by more than any stated margin, and it's otherwise too close to tell if one is within that margin. Signs are counted likewise. A percentage is null where the mean size is within the margin. Agreement between methods doesn't show that they're right.", "quantities": [{"quantity": "the segregation energy from a deep layer to the lowest site in the outermost layer of the atoms that it replaces, with any cover left in place, in eV", "methods_and_checks": ["Plane-wave PAW DFT on slabs in the DFT code, with no zero-point terms. The structures were relaxed with r²SCAN+rVV10, and any other method is a single point on those. This sort of step missed our check against measurements. Against 6 measured segregation enthalpies on Si(001) and Ge(001), r²SCAN+rVV10 was off by 0.29 eV on average (53% of their mean size), and too low in 4. On the same structures the error was 0.30 eV (53%) in HSE06-D3(BJ), 0.26 eV (47%) in rev-vdW-DF2, 0.28 eV (51%) in RPBE. Of 9 differences over 0.3 eV between those cases, r²SCAN+rVV10 had the right sign in 8, and was off by 0.39 eV (72%) on average. The references are all one laboratory's, from growth that may not have reached equilibrium, and no compound was checked. RPBE has no dispersion term, so can put a state that dispersion binds, as it does a large adsorbed molecule, far too high. The methods' agreement is therefore also counted without it. "], "members": [{"member": "GaN", "note": "Its own record lists a doubt. Its deep reference's carrier lies at the surface, so the value depends on that depth.", "r²SCAN+rVV10": -0.62, "HSE06-D3(BJ)": -0.6, "rev-vdW-DF2": -0.63, "RPBE": -0.64}, {"member": "InN", "note": "Its own record lists a doubt. Its deep reference's carrier lies at the surface, so the value depends on that depth. The program warned of one of its states in rev-vdW-DF2 and RPBE.", "r²SCAN+rVV10": -0.65, "HSE06-D3(BJ)": -0.62, "rev-vdW-DF2": -0.65, "RPBE": -0.7}], "agreement": {"margin": 0.03, "all methods but RPBE": {"on_each_member's_sign": {"agree": 2, "disagree": 0}, "on_each_pair's_order": {"agree": 0, "disagree": 0, "too_close_to_tell": 1}}, "all methods": {"on_each_member's_sign": {"agree": 2, "disagree": 0}, "on_each_pair's_order": {"agree": 0, "disagree": 0, "too_close_to_tell": 1}}, "HSE06-D3(BJ) against r²SCAN+rVV10": {"on_each_member's_sign": {"agree": 2, "disagree": 0}, "on_each_pair's_order": {"agree": 0, "disagree": 0, "too_close_to_tell": 1}, "mean_difference": 0.025, "mean_absolute_difference_as_percent_of_the_mean_size": 3.9, "mean_absolute_difference_in_changes_between_members_as_percent_of_their_mean_size": 33.3}, "rev-vdW-DF2 against r²SCAN+rVV10": {"on_each_member's_sign": {"agree": 2, "disagree": 0}, "on_each_pair's_order": {"agree": 0, "disagree": 0, "too_close_to_tell": 1}, "mean_difference": -0.005, "mean_absolute_difference_as_percent_of_the_mean_size": 0.8, "mean_absolute_difference_in_changes_between_members_as_percent_of_their_mean_size": 33.3}, "RPBE against r²SCAN+rVV10": {"on_each_member's_sign": {"agree": 2, "disagree": 0}, "on_each_pair's_order": {"agree": 0, "disagree": 0, "too_close_to_tell": 1}, "mean_difference": -0.035, "mean_absolute_difference_as_percent_of_the_mean_size": 5.5, "mean_absolute_difference_in_changes_between_members_as_percent_of_their_mean_size": 100.0}}}, {"quantity": "the segregation energy from a deep layer to the lowest site in the second outermost layer of the atoms that it replaces, with any cover left in place, in eV", "methods_and_checks": ["Plane-wave PAW DFT on slabs in the DFT code, with no zero-point terms. The structures were relaxed with r²SCAN+rVV10, and any other method is a single point on those. This sort of step missed our check against measurements. Against 6 measured segregation enthalpies on Si(001) and Ge(001), r²SCAN+rVV10 was off by 0.29 eV on average (53% of their mean size), and too low in 4. On the same structures the error was 0.30 eV (53%) in HSE06-D3(BJ), 0.26 eV (47%) in rev-vdW-DF2, 0.28 eV (51%) in RPBE. Of 9 differences over 0.3 eV between those cases, r²SCAN+rVV10 had the right sign in 8, and was off by 0.39 eV (72%) on average. The references are all one laboratory's, from growth that may not have reached equilibrium, and no compound was checked. RPBE has no dispersion term, so can put a state that dispersion binds, as it does a large adsorbed molecule, far too high. The methods' agreement is therefore also counted without it. "], "members": [{"member": "GaN", "note": "Its own record lists a doubt. Its deep reference's carrier lies at the surface, so the value depends on that depth.", "r²SCAN+rVV10": -0.31, "HSE06-D3(BJ)": -0.32, "rev-vdW-DF2": -0.29, "RPBE": -0.29}, {"member": "InN", "note": "Its own record lists a doubt. Its deep reference's carrier lies at the surface, so the value depends on that depth. The program warned of one of its states in rev-vdW-DF2 and RPBE.", "r²SCAN+rVV10": -0.21, "HSE06-D3(BJ)": -0.2, "rev-vdW-DF2": -0.2, "RPBE": -0.23}], "agreement": {"margin": 0.03, "all methods but RPBE": {"on_each_member's_sign": {"agree": 2, "disagree": 0}, "on_each_pair's_order": {"agree": 1, "disagree": 0}}, "all methods": {"on_each_member's_sign": {"agree": 2, "disagree": 0}, "on_each_pair's_order": {"agree": 1, "disagree": 0}}, "HSE06-D3(BJ) against r²SCAN+rVV10": {"on_each_member's_sign": {"agree": 2, "disagree": 0}, "on_each_pair's_order": {"agree": 1, "disagree": 0}, "mean_difference": 0.0, "mean_absolute_difference_as_percent_of_the_mean_size": 3.8, "mean_absolute_difference_in_changes_between_members_as_percent_of_their_mean_size": 20.0}, "rev-vdW-DF2 against r²SCAN+rVV10": {"on_each_member's_sign": {"agree": 2, "disagree": 0}, "on_each_pair's_order": {"agree": 1, "disagree": 0}, "mean_difference": 0.015, "mean_absolute_difference_as_percent_of_the_mean_size": 5.8, "mean_absolute_difference_in_changes_between_members_as_percent_of_their_mean_size": 10.0}, "RPBE against r²SCAN+rVV10": {"on_each_member's_sign": {"agree": 2, "disagree": 0}, "on_each_pair's_order": {"agree": 1, "disagree": 0}, "mean_difference": 0.0, "mean_absolute_difference_as_percent_of_the_mean_size": 7.7, "mean_absolute_difference_in_changes_between_members_as_percent_of_their_mean_size": 40.0}}}]}